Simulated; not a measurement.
{"formula": "C2H3AgN3O4Re", "space_group": "P-1", "property": "effective masses", "method": {"name": "r²SCAN+rVV10 without spin–orbit coupling or phonons, as the bare bands' conductivity masses, averaged over each edge's carriers at 300 K", "program": "The DFT code and BoltzTraP2 26.3.1"}, "notes": ["The layers lie in the ab plane.", "A carrier's mass is the harmonic mean over directions.", "The distance to the next band is the least at one k-point, among the states within 0.1 eV of the edge.", "A density-of-states mass gives the effective density of states at 300 K, and can lie under the conductivity mass where a band isn't parabolic.", "Spin–orbit coupling on its heavy atoms can change the masses markedly.", "Values are capped at 50 mₑ. A heavier mass is only rough, and the interpolation's noise can make it far too light.", "Coordinates of k are in the reciprocal axes of the conventional cell.", "The remaining notes are on the crystal's structure and ground state.", "r²SCAN+rVV10 puts Cu's and Ag's filled d levels too high, so such a compound's gap is typically 0.6 to 1.1 eV too narrow, and can close."], "caution": "Some of these results are doubtful; see the notes after them.", "structure": {"cell": {"a": 6.206, "b": 7.517, "c": 14.206, "alpha": 89.05, "beta": 81.73, "gamma": 89.19}, "sites": [["Ag", "2i", 0.2144, 0.1992, 0.2274], ["Ag", "2i", 0.2186, 0.6969, 0.2447], ["Re", "2i", 0.2576, 0.4838, 0.8095], ["Re", "2i", 0.3123, 1, 0.6676], ["C", "2i", 0.209, 0.2683, 0.4456], ["C", "2i", 0.2381, 0.7865, 0.0273], ["C", "2i", 0.2494, 0.0728, 0.0183], ["C", "2i", 0.2547, 0.5525, 0.448], ["O", "2i", 0.0163, 0.5678, 0.8711], ["O", "2i", 0.1061, 0.1514, 0.6531], ["O", "2i", 0.2523, 0.8783, 0.7736], ["O", "2i", 0.2694, 0.5164, 0.6881], ["O", "2i", 0.2672, 0.2572, 0.8324], ["O", "2i", 0.3314, 0.858, 0.5732], ["O", "2i", 0.4399, 0.8948, 0.3388], ["O", "2i", 0.4772, 0.5774, 0.8528], ["N", "2i", 0.2039, 0.3306, 0.3591], ["N", "2i", 0.2321, 0.8452, 0.1141], ["N", "2i", 0.2321, 0.5111, 0.3607], ["N", "2i", 0.239, 0.0273, 0.1084], ["N", "2i", 0.2407, 0.4039, 0.503], ["N", "2i", 0.2494, 0.9255, 0.9654], ["H", "2i", 0.1933, 0.1303, 0.467], ["H", "2i", 0.2333, 0.6486, 0.0086], ["H", "2i", 0.2557, 0.919, 0.8922], ["H", "2i", 0.2433, 0.4013, 0.5751], ["H", "2i", 0.2562, 0.2065, 0.9898], ["H", "2i", 0.2797, 0.6841, 0.4734]], "relaxed_in": "r²SCAN+rVV10", "starting_structure": "a measured one from the Crystallography Open Database"}, "values": {"electron_mass_mₑ": 23, "electron_masses_by_direction_mₑ": {"at 5° from a": 13, "at 8° from the normal to the ab plane": 24, "at 6° from b": "over 50"}, "electron_mass_within_layers_mₑ": 23, "electron_density_of_states_mass_mₑ": 12, "effective_density_of_conduction_states_at_300_K_per_cm3": 1e+21, "conduction_bottom_at": "zone-boundary point k = (0, 0.5, 0)", "distance_to_the_next_conduction_band_eV": 0.0, "hole_mass_mₑ": 6.4, "hole_masses_by_direction_mₑ": {"at 11° from b": 3.0, "at 11° from a": 7.6, "normal to the ab plane": "over 50"}, "hole_mass_within_layers_mₑ": 4.3, "hole_density_of_states_mass_mₑ": 8.4, "effective_density_of_valence_states_at_300_K_per_cm3": 6.1e+20, "valence_top_at": "zone-boundary point k = (0.5, 0, 0.5)", "distance_to_the_next_valence_band_eV": 0.0}, "ground_state": {"method": "r²SCAN+rVV10", "program": "dft", "energy_above_hull_meV_per_atom": 184, "magnetic_order": "none"}, "notes_on_the_results": {"notes": ["Electrons, whose edge lies at the zone-boundary point k = (0, 0.5, 0): 12.9 mₑ at 5° from a, 23.6 at 8° from the normal to the ab plane and 100 at 6° from b, with a harmonic mean of 23.2. Within the layers the mass runs from 13.0 mₑ along a to 100 along b, with a harmonic mean of 23.0, or 20.6 with the heavier counted as 50. Their density-of-states mass, with all bands and valleys, is 11.9 mₑ. At the edge's own wavevector, the next band lies 0.07 eV higher. Among the states within 0.1 eV of the edge, that vertical distance falls to zero.", "Holes, whose edge lies at the zone-boundary point k = (0.5, 0, 0.5): 3.02 mₑ at 11° from b, 7.60 at 11° from a and 240 normal to the ab plane, with a harmonic mean of 6.42. Within the layers the mass runs from 3.02 mₑ at 11° from b to 7.60 at 11° from a, with a harmonic mean of 4.32. Their density-of-states mass, with all bands and valleys, is 8.42 mₑ. At the edge's own wavevector, the next band lies 0.01 eV lower. Among the states within 0.1 eV of the edge, that vertical distance falls to zero."], "on_the_method": {"known_error": "We have no test on bands as narrow as its electrons' and holes', whose masses depend strongly on the functional, and whose real carriers often hop as small polarons."}}, "run_times": {"this_property": ["r²SCAN+rVV10 single point with band energies, 4 runs (56 atoms, 18 k-points): from 27 s (bands at 50 k-points) to 2.1 min (bands at 320 k-points) on 16 vCPUs (AMD EPYC), summing to 6.0 min.", "BoltzTraP2, band interpolation and Boltzmann transport (56 atoms, 12 bands, 308 irreducible k-points): 4 s on 4 vCPUs (Intel Xeon).", "Together these used 96 vCPU-minutes."]}}